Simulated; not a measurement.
{"material": "amorphous SiO₂/largely crystalline HfO₂ with an oxide layer of 75% Ba and 25% Y", "family": "dipole layers between amorphous silica and largely crystalline hafnia", "design": {"dopant": "Ba", "codopant": "Y", "share": 25}, "added_cations_1e14_per_cm2": {"Ba": 5.44, "Y": 1.81}, "method": "Learned potentials made this structure. NEP89 quenched the two films, and PET-MAD relaxed them, and then, with every mass set to 25 u, melted the middle of the stack at 5000 K, held it at 3200 K for 4.5 ps, cooled it to 1400 K in 9 ps and then to 100 K, and relaxed it. r²SCAN at 500 eV (PAW, Γ point, dipole correction) then relaxed it for up to 12 steps, towards 0.12 eV/Å. Atoms tagged 0 stayed where the potentials put them, and those tagged 2 moved as one body. The undoped stacks' and crystalline oxides' values were calculated beforehand in the DFT code, with the same PAW files. A threshold shift is the vacuum step of a blank, which is the same stack with a layer of HfO₂, less this stack's.", "check_against_measurements": "This method missed its check: for six elements, differences between mean shifts were 0.32 V off, where 0.25 was allowed and predicting no change gives 0.44. That supports a large change's direction, and not its size. The other quantities are unchecked. No measured shift was compared for Ba. Measured with Y alone, in other stacks: −0.14 V for 0.1 nm of its oxide, and −0.22 V for 0.7 nm (Zheng et al., IEEE Transactions on Electron Devices, 2022).", "limits": "There is no silicon channel, gate metal or fixed charge, and the layer was put at the interface by hand. The potentials have no explicit long-range electrostatics. PET-MAD's energies favour large dipoles more than r²SCAN's do, so it probably exaggerates differences between layers. The slab's free faces can set its gap. The melt's height is fixed by an assumed volume for each oxide, which the added thickness mostly repeats.", "note": "This is one small glass. Its step scatters from glass to glass by 0.6 to 1.2 V, depending on the layer, so only the mean of many is a prediction. A state's shares are as the DFT code divides it among the atoms, and another division would give other shares.", "zero_of_the_shifts": "The blank only adds HfO₂ to HfO₂, which should shift nothing, yet its vacuum step lies 0.26 ± 0.05 V from that of the stack with no layer, for an unknown cause. So the zero of these shifts is unsure by about that much, and those from the blank were mostly more negative than the measured ones.", "threshold_shift_of_all_cells_V": {"mean": -1.22, "standard_error": 0.086, "cells": 128, "mean_from_the_stack_with_no_layer": -0.955}, "r2SCAN": {"vacuum_step_hafnia_less_silica_eV": -0.262, "slab_gap_eV": 4.154, "highest_filled_state_shares": {"O": 0.92, "Si": 0.01, "Hf": 0.03, "Ba": 0.04, "Y": 0.0}, "lowest_empty_state_shares": {"O": 0.64, "Si": 0.23, "Hf": 0.02, "Ba": 0.1, "Y": 0.01}, "threshold_shift_V": -1.077, "largest_force_left_eV_per_angstrom": 0.531, "dopants": {"Ba": {"effective_coordination_number": 4.81, "oxygen_bond_angstrom": 2.655, "share_of_its_oxygens_on_Si": 0.6, "share_of_its_oxygens_on_Hf": 0.44}, "Y": {"effective_coordination_number": 5.48, "oxygen_bond_angstrom": 2.275, "share_of_its_oxygens_on_Si": 0.33, "share_of_its_oxygens_on_Hf": 0.67}}, "Si_O_Si_bridges": 43, "oxygens_on_one_Si": 10, "O_O_bonds": 0}, "structure_from_the_learned_potentials": {"cell_angstrom": [10.5, 10.5, 30.0], "elements": "O Si O O O O Si O O O Si O O O Si O O Si O Si O Si O O O Si O Si Si O Si Si O O O O Si O O O O O Si O O O O O Si Si Si Si O O O O O O O O Si O O Si Si Si O O Si O Si O Hf O O O Hf Hf Hf O O O Hf Hf O O O Hf Hf O O Hf O O O O Hf O O Hf Hf Hf O O O O O O Hf O Hf O O O O O Hf O Hf Hf O Hf O Hf O O O O O O Hf O Hf O O O O O Hf Hf O O O O O Ba Ba O Ba O O Ba O O O Ba Y O Ba Y O", "tags": "10101111011001011011101010001011110111000010000100101010010000010110110022222221112212211212111112211222112221112121212121212121221122121211121111111111111111111", "positions_angstrom": [[7.859, 0.995, 15.191], [9.276, 6.598, 8.974], [1.039, 10.186, 10.051], [2.996, 5.014, 5.257], [8.034, 3.471, 9.99], [0.377, 8.79, 14.89], [10.433, 8.632, 13.368], [9.446, 1.247, 10.596], [1.563, 6.036, 6.988], [8.376, 6.068, 10.291], [3.062, 2.152, 12.038], [9.256, 2.443, 7.542], [2.486, 1.594, 8.982], [7.317, 6.71, 15.018], [8.118, 1.306, 7.431], [8.998, 9.208, 10.566], [2.861, 5.936, 13.417], [5.619, 5.34, 8.528], [3.178, 0.619, 11.381], [2.542, 0.275, 9.931], [8.657, 5.652, 13.004], [3.418, 9.474, 7.511], [0.524, 4.938, 13.655], [8.483, 7.932, 8.456], [4.503, 2.849, 11.547], [4.455, 5.193, 5.96], [5.246, 6.572, 5.598], [1.819, 4.564, 6.325], [5.97, 2.597, 12.214], [4.248, 5.209, 7.618], [8.263, 2.485, 15.631], [0.773, 3.842, 10.611], [0.74, 7.407, 12.619], [9.941, 3.72, 11.669], [0.328, 7.123, 8.921], [6.558, 7.143, 12.536], [10.128, 10.242, 10.92], [1.342, 5.316, 11.111], [0.644, 3.569, 8.829], [4.739, 2.2, 7.674], [10.146, 8.079, 6.547], [4.772, 8.794, 6.936], [7.831, 7.001, 13.522], [6.522, 4.073, 8.009], [7.016, 1.912, 6.397], [3.622, 9.763, 9.114], [6.17, 6.789, 8.056], [6.879, 1.511, 11.383], [5.922, 2.996, 6.918], [5.887, 7.631, 6.683], [7.996, 1.862, 10.238], [8.675, 8.676, 7.03], [2.846, 2.308, 13.588], [8.685, 10.321, 7.079], [1.834, 2.782, 11.153], [0.257, 4.085, 6.222], [2.465, 3.141, 6.846], [0.087, 10.008, 12.483], [2.119, 8.528, 7.364], [7.323, 1.287, 8.845], [10.026, 3.853, 7.675], [3.101, 0.407, 6.778], [5.366, 3.873, 5.658], [7.366, 4.785, 10.666], [0.922, 7.451, 7.427], [9.579, 4.341, 13.157], [6.875, 3.15, 16.247], [9.201, 5.213, 8.075], [1.456, 5.95, 12.657], [5.875, 5.322, 10.111], [3.167, 1.871, 7.526], [7.318, 8.254, 6.193], [9.758, 2.456, 23.213], [8.403, 9.459, 24.674], [3.152, 5.955, 24.683], [8.403, 5.955, 24.675], [9.771, 5.954, 23.206], [7.101, 4.203, 24.312], [9.771, 9.457, 23.205], [9.531, 4.244, 19.026], [6.33, 0.067, 17.617], [3.72, 10.175, 16.009], [1.856, 7.705, 24.313], [7.108, 7.706, 24.305], [1.583, 7.693, 19.09], [8.344, 0.719, 22.723], [5.953, 2.458, 24.741], [0.106, 2.445, 18.588], [8.24, 7.756, 20.512], [3.095, 4.198, 22.732], [9.487, 0.617, 18.951], [1.848, 0.707, 24.32], [9.552, 5.985, 20.974], [4.373, 9.429, 21.049], [9.576, 7.832, 18.998], [7.052, 6.013, 20.908], [5.629, 9.413, 19.072], [0.7, 2.456, 24.743], [5.624, 4.203, 22.928], [2.774, 0.712, 17.365], [3.083, 4.263, 20.546], [4.518, 5.956, 23.211], [0.375, 4.203, 22.93], [5.963, 5.961, 24.733], [1.9, 5.946, 20.807], [9.504, 2.496, 21.066], [3.107, 7.708, 22.729], [5.622, 0.71, 22.929], [4.506, 2.457, 23.22], [3.932, 2.433, 21.032], [3.046, 0.583, 20.682], [4.356, 5.999, 21.091], [5.964, 9.454, 24.735], [9.35, 2.592, 16.838], [5.633, 7.707, 22.917], [9.544, 9.47, 21.078], [7.101, 0.708, 24.312], [7.092, 2.365, 20.105], [4.518, 9.457, 23.213], [0.454, 9.448, 19.42], [3.144, 2.458, 24.701], [2.973, 7.706, 20.583], [8.345, 4.197, 22.724], [8.191, 4.224, 20.511], [0.711, 5.959, 24.737], [1.822, 9.406, 20.908], [3.152, 9.459, 24.685], [4.324, 7.701, 18.99], [0.374, 0.71, 22.93], [3.093, 0.719, 22.734], [5.642, 6.071, 19.478], [6.853, 7.661, 18.886], [1.85, 4.203, 24.32], [8.395, 2.458, 24.692], [1.393, 2.15, 17.118], [0.385, 7.706, 22.92], [4.362, 4.465, 18.988], [8.358, 7.708, 22.719], [8.326, 0.824, 20.598], [0.495, 5.85, 19.301], [7.076, 9.677, 20.437], [0.71, 9.453, 24.736], [0.698, 5.742, 17.326], [5.787, 2.304, 13.75], [8.818, 8.283, 13.414], [2.15, 7.817, 16.384], [2.117, 3.796, 15.471], [1.185, 9.849, 17.565], [8.996, 9.74, 16.497], [6.95, 4.676, 18.762], [4.202, 2.218, 16.841], [5.263, 5.294, 13.84], [4.034, 0.332, 18.935], [1.472, 3.86, 19.448], [8.945, 3.398, 14.343], [8.598, 5.45, 16.825], [5.799, 2.828, 18.285], [1.47, 1.078, 19.566], [6.678, 8.741, 10.591], [5.494, 1.023, 15.556], [6.795, 4.074, 12.057]]}, "structure_after_r2SCAN": {"cell_angstrom": [10.5, 10.5, 30.0], "elements": "O Si O O O O Si O O O Si O O O Si O O Si O Si O Si O O O Si O Si Si O Si Si O O O O Si O O O O O Si O O O O O Si Si Si Si O O O O O O O O Si O O Si Si Si O O Si O Si O Hf O O O Hf Hf Hf O O O Hf Hf O O O Hf Hf O O Hf O O O O Hf O O Hf Hf Hf O O O O O O Hf O Hf O O O O O Hf O Hf Hf O Hf O Hf O O O O O O Hf O Hf O O O O O Hf Hf O O O O O Ba Ba O Ba O O Ba O O O Ba Y O Ba Y O", "tags": "10101111011001011011101010001011110111000010000100101010010000010110110022222221112212211212111112211222112221112121212121212121221122121211121111111111111111111", "positions_angstrom": [[8.92, 1.316, 15.02], [9.276, 6.598, 8.974], [1.017, 10.166, 9.913], [2.996, 5.014, 5.257], [8.075, 3.489, 9.978], [1.28, 8.915, 14.559], [11.069, 8.735, 13.154], [9.51, 1.293, 10.541], [1.563, 6.036, 6.988], [8.378, 6.104, 10.282], [3.146, 2.12, 11.986], [9.256, 2.443, 7.542], [2.486, 1.594, 8.982], [7.855, 6.847, 15.11], [8.118, 1.306, 7.431], [9.0, 9.255, 10.637], [3.4, 6.024, 13.057], [5.619, 5.34, 8.528], [3.142, 0.587, 11.344], [2.521, 0.253, 9.898], [8.785, 5.718, 12.931], [3.418, 9.474, 7.511], [0.889, 5.465, 13.263], [8.483, 7.932, 8.456], [4.62, 2.741, 11.515], [4.455, 5.193, 5.96], [5.246, 6.572, 5.598], [1.819, 4.564, 6.325], [6.074, 2.685, 12.208], [4.248, 5.209, 7.618], [9.302, 2.812, 15.476], [1.05, 3.98, 10.454], [1.407, 7.724, 12.136], [10.2, 4.05, 11.419], [0.328, 7.123, 8.921], [6.944, 7.504, 12.749], [10.167, 10.282, 10.87], [1.804, 5.423, 10.785], [0.644, 3.569, 8.829], [4.739, 2.2, 7.674], [10.146, 8.079, 6.547], [4.772, 8.794, 6.936], [8.274, 7.18, 13.585], [6.522, 4.073, 8.009], [7.016, 1.912, 6.397], [3.622, 9.763, 9.114], [6.17, 6.789, 8.056], [6.994, 1.567, 11.427], [5.922, 2.996, 6.918], [5.887, 7.631, 6.683], [8.045, 1.878, 10.22], [8.675, 8.676, 7.03], [2.928, 2.232, 13.524], [8.685, 10.321, 7.079], [1.99, 2.872, 11.106], [0.257, 4.085, 6.222], [2.465, 3.141, 6.846], [0.294, 10.149, 12.376], [2.119, 8.528, 7.364], [7.323, 1.287, 8.845], [10.026, 3.853, 7.675], [3.101, 0.407, 6.778], [5.366, 3.873, 5.658], [7.399, 4.806, 10.628], [0.922, 7.451, 7.427], [10.012, 4.678, 12.905], [7.9, 3.469, 16.023], [9.201, 5.213, 8.075], [2.024, 6.205, 12.259], [5.903, 5.34, 10.099], [3.167, 1.871, 7.526], [7.318, 8.254, 6.193], [11.2, 2.892, 22.845], [9.845, 9.895, 24.305], [4.595, 6.391, 24.315], [9.845, 6.391, 24.306], [11.213, 6.39, 22.838], [8.544, 4.639, 23.944], [11.213, 9.893, 22.836], [10.84, 4.719, 18.683], [7.583, 0.681, 17.587], [4.885, 10.524, 15.737], [3.298, 8.141, 23.945], [8.55, 8.142, 23.936], [2.926, 8.121, 18.731], [9.787, 1.155, 22.355], [7.395, 2.894, 24.373], [1.351, 2.869, 18.404], [9.609, 8.187, 20.177], [4.537, 4.634, 22.364], [10.773, 1.02, 18.626], [3.29, 1.143, 23.952], [10.955, 6.431, 20.626], [5.783, 9.876, 20.709], [10.903, 8.259, 18.639], [8.433, 6.452, 20.56], [6.93, 9.807, 18.858], [2.143, 2.892, 24.374], [7.066, 4.639, 22.56], [3.926, 1.115, 17.075], [4.437, 4.696, 20.182], [5.961, 6.392, 22.842], [1.817, 4.639, 22.562], [7.405, 6.397, 24.365], [3.281, 6.381, 20.441], [10.925, 2.903, 20.65], [4.549, 8.144, 22.36], [7.065, 1.146, 22.56], [5.948, 2.893, 22.851], [5.338, 2.84, 20.548], [4.369, 0.992, 20.324], [5.749, 6.42, 20.742], [7.406, 9.89, 24.366], [10.477, 3.038, 16.572], [7.076, 8.143, 22.548], [10.934, 9.892, 20.726], [8.544, 1.144, 23.944], [8.439, 2.813, 19.9], [5.96, 9.893, 22.844], [1.793, 9.848, 19.095], [4.586, 2.894, 24.333], [4.328, 8.121, 20.223], [9.788, 4.633, 22.356], [9.528, 4.658, 20.182], [2.154, 6.395, 24.369], [3.191, 9.809, 20.586], [4.594, 9.895, 24.316], [5.674, 8.095, 18.657], [1.817, 1.146, 22.561], [4.536, 1.155, 22.366], [7.001, 6.498, 19.128], [8.202, 8.113, 18.549], [3.292, 4.639, 23.951], [9.837, 2.894, 24.324], [2.54, 2.555, 16.895], [1.827, 8.142, 22.552], [5.651, 4.969, 18.604], [9.8, 8.144, 22.351], [9.637, 1.232, 20.27], [1.841, 6.268, 18.951], [8.442, 10.06, 20.185], [2.153, 9.889, 24.368], [1.945, 6.152, 16.958], [6.047, 2.523, 13.771], [9.557, 8.168, 13.52], [3.331, 8.257, 15.947], [2.312, 4.108, 14.972], [2.337, 10.229, 17.172], [10.25, 10.136, 16.301], [8.257, 5.036, 18.471], [5.392, 2.53, 16.763], [5.963, 5.242, 14.272], [5.158, 0.464, 18.573], [2.78, 4.274, 19.174], [9.842, 3.648, 14.136], [9.794, 5.89, 16.542], [7.004, 3.176, 18.139], [2.77, 1.458, 19.234], [6.666, 8.692, 10.638], [6.651, 1.301, 15.488], [6.849, 4.172, 12.034]]}, "run_times": ["melt and quench of 2 cells with the learned potential PET-MAD, 64 runs (161 atoms): 1,936 to 6,638 s each on 4 vCPUs (AMD EPYC, Intel Xeon).", "r²SCAN relaxation, 128 runs (161 atoms): 107 to 960 s each on 16 vCPUs (AMD EPYC, Intel Xeon).", "HSE06 single point, 4 runs (161 atoms): 423 to 945 s each on 16 vCPUs (AMD EPYC, Intel Xeon)."]}